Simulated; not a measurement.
{"formula": "KScF4", "space_group": "C2/m", "property": "infrared spectrum", "method": {"name": "r²SCAN, from the harmonic vibrations at Γ and the Born charges", "program": "dft", "known_error": "In our tests of r²SCAN on 200 measured infrared and Raman lines of 41 crystals, half of the frequencies were within 1.6% and nine in ten within 7%, soft ones worst, but no intensity was compared with a measurement."}, "notes": ["By symmetry, the optical modes are 22Ag + 11Bg, seen in Raman spectra alone; and 12Au + 24Bu, seen in infrared spectra alone.", "Only a few kinds of bond are examined in naming a mode's motion, so it may also stretch others.", "The lines are at their harmonic, transverse frequencies. Stability away from Γ wasn't calculated. Intensities are areas, averaged over directions and for a mole of the formula as it's written. A relative one has the largest as 100, and is null where symmetry forbids the line. Brackets give the direction of the field that is absorbed. Only the main shares of the kinetic energy are given.", "The remaining notes are on the crystal's structure and ground state.", "The gap of a halide in r²SCAN is typically 25 to 35% too narrow, by our tests."], "caution": "Some of these results are doubtful; see the notes after them.", "structure": {"cell": {"a": 15.524, "b": 4.08, "c": 13.325, "beta": 108.08}, "sites": [["K", "4i", 0.2446, 0, 0.1357], ["K", "4i", 0.3623, 0, 0.6357], ["Sc", "4i", 0.0268, 0, 0.8603], ["Sc", "4i", 0.1215, 0, 0.6144], ["F", "2a", 0, 0, 0], ["F", "2c", 0, 0, 0.5], ["F", "4i", 0.0449, 0, 0.7158], ["F", "4i", 0.1041, 0, 0.2175], ["F", "4i", 0.1606, 0, 0.929], ["F", "4i", 0.1794, 0, 0.504], ["F", "4i", 0.2344, 0, 0.7326], ["F", "4i", 0.3813, 0, 0.3815], ["F", "4i", 0.4715, 0, 0.1441]], "relaxed_in": "r²SCAN", "starting_structure": "a measured one from the Crystallography Open Database"}, "values": {"infrared_active_lines": 36, "strongest_line_cm-1": 486, "its_intensity_km_per_mol": 375, "total_intensity_km_per_mol": 2062, "highest_polar_longitudinal_frequency_cm-1": 635, "lines": [{"frequency_cm-1": 50, "symmetry": "Bu (⊥ b)", "relative_intensity": 1, "raman_active": false, "kinetic_energy": "F 80%, K 16%"}, {"frequency_cm-1": 55, "symmetry": "Bu (⊥ b)", "relative_intensity": 0, "raman_active": false, "kinetic_energy": "F 74%, Sc 22%"}, {"frequency_cm-1": 56, "symmetry": "Ag", "relative_intensity": null, "raman_active": true, "kinetic_energy": "F 51%, K 26%, Sc 22%"}, {"frequency_cm-1": 57, "symmetry": "Bg", "relative_intensity": null, "raman_active": true, "kinetic_energy": "F 46%, Sc 32%, K 22%"}, {"frequency_cm-1": 72, "symmetry": "Bg", "relative_intensity": null, "raman_active": true, "kinetic_energy": "K 50%, F 28%, Sc 22%"}, {"frequency_cm-1": 73, "symmetry": "Au (∥ b)", "relative_intensity": 0, "raman_active": false, "kinetic_energy": "F 53%, Sc 33%"}, {"frequency_cm-1": 81, "symmetry": "Ag", "relative_intensity": null, "raman_active": true, "kinetic_energy": "K 86%"}, {"frequency_cm-1": 83, "symmetry": "Bu (⊥ b)", "relative_intensity": 2, "raman_active": false, "kinetic_energy": "K 67%, F 28%"}, {"frequency_cm-1": 84, "symmetry": "Au (∥ b)", "relative_intensity": 1, "raman_active": false, "kinetic_energy": "K 65%, F 27%"}, {"frequency_cm-1": 93, "symmetry": "Bu (⊥ b)", "relative_intensity": 10, "raman_active": false, "kinetic_energy": "K 57%, F 37%"}, {"frequency_cm-1": 98, "symmetry": "Ag", "relative_intensity": null, "raman_active": true, "kinetic_energy": "F 44%, K 39%, Sc 17%"}, {"frequency_cm-1": 98, "symmetry": "Bg", "relative_intensity": null, "raman_active": true, "kinetic_energy": "K 53%, F 30%, Sc 17%"}, {"frequency_cm-1": 98, "symmetry": "Au (∥ b)", "relative_intensity": 1, "raman_active": false, "kinetic_energy": "K 50%, F 38%"}, {"frequency_cm-1": 100, "symmetry": "Ag", "relative_intensity": null, "raman_active": true, "kinetic_energy": "F 49%, K 46%"}, {"frequency_cm-1": 102, "symmetry": "Bu (⊥ b)", "relative_intensity": 5, "raman_active": false, "kinetic_energy": "K 54%, F 39%"}, {"frequency_cm-1": 113, "symmetry": "Ag", "relative_intensity": null, "raman_active": true, "kinetic_energy": "K 68%, F 24%"}, {"frequency_cm-1": 119, "symmetry": "Bu (⊥ b)", "relative_intensity": 3, "raman_active": false, "kinetic_energy": "F 72%, K 19%"}, {"frequency_cm-1": 120, "symmetry": "Bg", "relative_intensity": null, "raman_active": true, "kinetic_energy": "K 49%, Sc 27%, F 24%"}, {"frequency_cm-1": 125, "symmetry": "Bu (⊥ b)", "relative_intensity": 3, "raman_active": false, "kinetic_energy": "F 69%, K 30%"}, {"frequency_cm-1": 127, "symmetry": "Au (∥ b)", "relative_intensity": 1, "raman_active": false, "kinetic_energy": "F 84%"}, {"frequency_cm-1": 127, "symmetry": "Ag", "relative_intensity": null, "raman_active": true, "kinetic_energy": "F 71%, K 25%"}, {"frequency_cm-1": 136, "symmetry": "Bu (⊥ b)", "relative_intensity": 3, "raman_active": false, "kinetic_energy": "F 53%, K 43%"}, {"frequency_cm-1": 138, "symmetry": "Ag", "relative_intensity": null, "raman_active": true, "kinetic_energy": "F 74%, K 23%"}, {"frequency_cm-1": 140, "symmetry": "Au (∥ b)", "relative_intensity": 0, "raman_active": false, "kinetic_energy": "F 88%"}, {"frequency_cm-1": 144, "symmetry": "Ag", "relative_intensity": null, "raman_active": true, "kinetic_energy": "F 64%, K 24%"}, {"frequency_cm-1": 152, "symmetry": "Ag", "relative_intensity": null, "raman_active": true, "kinetic_energy": "F 93%"}, {"frequency_cm-1": 155, "symmetry": "Bg", "relative_intensity": null, "raman_active": true, "kinetic_energy": "F 78%"}, {"frequency_cm-1": 160, "symmetry": "Bu (⊥ b)", "relative_intensity": 4, "raman_active": false, "kinetic_energy": "F 81%, K 17%"}, {"frequency_cm-1": 165, "symmetry": "Au (∥ b)", "relative_intensity": 0, "raman_active": false, "kinetic_energy": "F 96%"}, {"frequency_cm-1": 166, "symmetry": "Bu (⊥ b)", "relative_intensity": 7, "raman_active": false, "kinetic_energy": "F 81%, K 16%"}, {"frequency_cm-1": 167, "symmetry": "Ag", "relative_intensity": null, "raman_active": true, "kinetic_energy": "F 68%, K 31%"}, {"frequency_cm-1": 169, "symmetry": "Au (∥ b)", "relative_intensity": 0, "raman_active": false, "kinetic_energy": "F 84%"}, {"frequency_cm-1": 171, "symmetry": "Bg", "relative_intensity": null, "raman_active": true, "kinetic_energy": "F 95%"}, {"frequency_cm-1": 176, "symmetry": "Ag", "relative_intensity": null, "raman_active": true, "kinetic_energy": "F 83%"}, {"frequency_cm-1": 178, "symmetry": "Bu (⊥ b)", "relative_intensity": 0, "raman_active": false, "kinetic_energy": "F 85%"}, {"frequency_cm-1": 185, "symmetry": "Au (∥ b)", "relative_intensity": 3, "raman_active": false, "kinetic_energy": "F 77%"}, {"frequency_cm-1": 191, "symmetry": "Bg", "relative_intensity": null, "raman_active": true, "kinetic_energy": "F 64%, Sc 36%"}, {"frequency_cm-1": 192, "symmetry": "Ag", "relative_intensity": null, "raman_active": true, "kinetic_energy": "F 95%"}, {"frequency_cm-1": 196, "symmetry": "Au (∥ b)", "relative_intensity": 38, "raman_active": false, "kinetic_energy": "F 62%, Sc 38%"}, {"frequency_cm-1": 197, "symmetry": "Bg", "relative_intensity": null, "raman_active": true, "kinetic_energy": "F 92%"}, {"frequency_cm-1": 201, "symmetry": "Bu (⊥ b)", "relative_intensity": 6, "raman_active": false, "kinetic_energy": "F 84%"}, {"frequency_cm-1": 213, "symmetry": "Au (∥ b)", "relative_intensity": 26, "raman_active": false, "kinetic_energy": "F 79%"}, {"frequency_cm-1": 214, "symmetry": "Bg", "relative_intensity": null, "raman_active": true, "kinetic_energy": "F 80%"}, {"frequency_cm-1": 217, "symmetry": "Ag", "relative_intensity": null, "raman_active": true, "kinetic_energy": "F 81%, Sc 16%"}, {"frequency_cm-1": 226, "symmetry": "Bu (⊥ b)", "relative_intensity": 30, "raman_active": false, "kinetic_energy": "F 67%, Sc 31%"}, {"frequency_cm-1": 249, "symmetry": "Ag", "relative_intensity": null, "raman_active": true, "kinetic_energy": "F 67%, Sc 27%"}, {"frequency_cm-1": 254, "symmetry": "Bu (⊥ b)", "relative_intensity": 1, "raman_active": false, "kinetic_energy": "F 84%"}, {"frequency_cm-1": 256, "symmetry": "Bu (⊥ b)", "relative_intensity": 10, "raman_active": false, "kinetic_energy": "F 77%, Sc 18%"}, {"frequency_cm-1": 269, "symmetry": "Ag", "relative_intensity": null, "raman_active": true, "kinetic_energy": "F 87%"}, {"frequency_cm-1": 274, "symmetry": "Bu (⊥ b)", "relative_intensity": 0, "raman_active": false, "kinetic_energy": "F 86%"}, {"frequency_cm-1": 316, "symmetry": "Ag", "relative_intensity": null, "raman_active": true, "kinetic_energy": "F 59%, Sc 38%"}, {"frequency_cm-1": 325, "symmetry": "Bu (⊥ b)", "relative_intensity": 3, "raman_active": false, "kinetic_energy": "F 63%, Sc 35%"}, {"frequency_cm-1": 388, "symmetry": "Ag", "relative_intensity": null, "raman_active": true, "kinetic_energy": "Sc 65%, F 34%"}, {"frequency_cm-1": 416, "symmetry": "Bu (⊥ b)", "relative_intensity": 0, "raman_active": false, "kinetic_energy": "F 98%", "motion": "stretches Sc–F"}, {"frequency_cm-1": 437, "symmetry": "Ag", "relative_intensity": null, "raman_active": true, "kinetic_energy": "F 92%", "motion": "stretches Sc–F"}, {"frequency_cm-1": 456, "symmetry": "Bg", "relative_intensity": null, "raman_active": true, "kinetic_energy": "F 82%, Sc 18%", "motion": "stretches Sc–F"}, {"frequency_cm-1": 457, "symmetry": "Au (∥ b)", "relative_intensity": 45, "raman_active": false, "kinetic_energy": "F 82%, Sc 18%", "motion": "stretches Sc–F"}, {"frequency_cm-1": 461, "symmetry": "Bg", "relative_intensity": null, "raman_active": true, "kinetic_energy": "F 82%, Sc 18%", "motion": "stretches Sc–F"}, {"frequency_cm-1": 462, "symmetry": "Au (∥ b)", "relative_intensity": 73, "raman_active": false, "kinetic_energy": "F 82%, Sc 18%", "motion": "stretches Sc–F"}, {"frequency_cm-1": 465, "symmetry": "Bu (⊥ b)", "relative_intensity": 64, "raman_active": false, "kinetic_energy": "F 84%, Sc 16%", "motion": "stretches Sc–F"}, {"frequency_cm-1": 486, "symmetry": "Bu (⊥ b)", "relative_intensity": 100, "raman_active": false, "kinetic_energy": "F 60%, Sc 40%", "motion": "stretches Sc–F"}, {"frequency_cm-1": 497, "symmetry": "Bu (⊥ b)", "relative_intensity": 85, "raman_active": false, "kinetic_energy": "F 66%, Sc 34%", "motion": "stretches Sc–F"}, {"frequency_cm-1": 512, "symmetry": "Ag", "relative_intensity": null, "raman_active": true, "kinetic_energy": "F 54%, Sc 46%", "motion": "stretches Sc–F"}, {"frequency_cm-1": 528, "symmetry": "Ag", "relative_intensity": null, "raman_active": true, "kinetic_energy": "F 70%, Sc 29%", "motion": "stretches Sc–F"}, {"frequency_cm-1": 529, "symmetry": "Bu (⊥ b)", "relative_intensity": 14, "raman_active": false, "kinetic_energy": "F 70%, Sc 30%", "motion": "stretches Sc–F"}, {"frequency_cm-1": 558, "symmetry": "Ag", "relative_intensity": null, "raman_active": true, "kinetic_energy": "F 64%, Sc 36%", "motion": "stretches Sc–F"}, {"frequency_cm-1": 574, "symmetry": "Bu (⊥ b)", "relative_intensity": 3, "raman_active": false, "kinetic_energy": "F 95%", "motion": "stretches Sc–F"}, {"frequency_cm-1": 590, "symmetry": "Ag", "relative_intensity": null, "raman_active": true, "kinetic_energy": "F 67%, Sc 32%", "motion": "stretches Sc–F"}, {"frequency_cm-1": 607, "symmetry": "Bu (⊥ b)", "relative_intensity": 4, "raman_active": false, "kinetic_energy": "F 73%, Sc 26%", "motion": "stretches Sc–F"}]}, "ground_state": {"method": "r²SCAN", "program": "dft", "energy_above_hull_meV_per_atom": 11, "magnetic_order": "none"}, "notes_on_the_results": {"notes": ["The second strongest line, at 497 cm⁻¹, is 85% as strong as the strongest, so a small error could make them change places.", "The Born charges, as means over directions and each element's atoms, are 1.18 for K, 3.59 for Sc and −1.19 for F. A line's dipole needn't follow from the mean Born charges, since their principal values run from −2.54 to −0.63 for F."]}, "run_times": {"this_property": ["r²SCAN DFPT Γ-point phonons, permittivity and Born charges with their ground state (24 atoms, 36 k-points, further k-points of its own for the field's response): 77 s on 16 vCPUs (AMD EPYC)."]}}